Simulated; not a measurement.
{"formula": "CaGa2Se4", "space_group": "I422", "property": "point defect", "of": {"defect": "Li on Ca's site"}, "method": {"name": "HSE06 supercell at one k-point, with the atoms held where r²SCAN+rVV10 left them after a search in PBEsol, and corrected for its size", "program": "VASP 6.6.1, with our DFT code for the band gap and the permittivities, and pydefect 0.10.1 for the correction", "known_error": "Only two deep acceptors' levels were checked, which were 0.06 and 0.13 eV deeper than measured; it binds localised holes less deeply than our study in r²SCAN, by up to 2 eV in the widest gaps."}, "notes": ["Charges from +3 to −1 were calculated, in a supercell of 56 atoms whose images lie 12.3 Å apart. There, at one mean-value k-point, away from Γ, VASP relaxed 16 defect structures with PBEsol, and then, with r²SCAN+rVV10, the best at each charge that the defect held. A relaxation stops, often at its first step in the second functional, once it is predicted to gain under 4 meV more in the first or 8 meV in the second, and that gain is counted. One that runs out of steps may have up to 50 meV left. The size correction (after Kumagai and Oba) uses a static permittivity of 11.6 to 18.2 by axis.", "Only the nearest neighbours are listed, so longer bonds may be left out.", "The remaining notes are on the crystal's structure and ground state.", "The gap in r²SCAN+rVV10 is typically 20 to 30% too narrow, by our tests."], "caution": "Some of these results are doubtful; see the notes after them.", "values": {"host_band_gap_eV": 2.63, "stable_charges": [0, -1], "further_charges_may_be_stable": true, "transition_levels": [{"charges": "0/-1", "above_valence_band_eV": null, "below_conduction_band_eV": null}]}, "structure": {"cell": {"a": 7.487, "c": 6.196}, "sites": [["Ca", "2a", 0, 0, 0], ["Ga", "4c", 0, 0.5, 0], ["Se", "8j", 0.1749, 0.6749, 0.25]], "relaxed_in": "r²SCAN+rVV10", "starting_structure": "a calculated one from the Alexandria database"}, "ground_state": {"method": "r²SCAN+rVV10", "program": "our DFT code", "energy_above_hull_meV_per_atom": 34, "magnetic_order": "none"}, "notes_on_the_results": {"notes": ["VASP then ran HSE06 on four of the defect's structures and on the perfect cell, with the atoms held. Those are the states that were stable in r²SCAN or might become so, and the hybrid hasn't tested any other charge. The valence-band top is the perfect cell's highest level, moved by r²SCAN's step from its k-point to the true top, and the gap of 2.6 eV is HSE06's by our DFT code.", "As the Fermi level rises through the gap, the defect's charge goes from 0 to −1. (0/−1) isn't settled: at a charge of 0, the study in r²SCAN, with self-interaction taken out, traps its hole, and the hybrid binds it less than that study does, and by under 0.6 eV if at all, on a structure from that study. Whatever that state's energy, the charges +1 and −1 cross 0.06 eV above the valence-band top and 2.57 eV below the conduction-band bottom, so the acceptor level is at least that deep. It isn't known whether the defect can turn positive.", "Counting from the valence-band top, the study from r²SCAN+rVV10's energies, in the same gap, has (0/−1) at 0.35 eV. That study's energy at a charge of 0 isn't plain r²SCAN's, whose self-interaction tends to spread a carrier. The trapped hole's energy is taken from its orbital, as calculated in the same structure without that carrier.", "At a charge of −1, it has 4 Se at 2.74 to 2.77 Å, where Ca had 8 Se at 3.17 Å and 4 Ga at 3.74 Å (of which 4 Ga are now 4.05 Å away and 4 Se are now 4.36 to 4.40 Å away), and lies 1.7 Å off the site.", "With self-interaction taken out, the study in r²SCAN traps a hole 0.35 eV from the valence-band top, at a charge of 0. Methods can differ by half an eV or more on such a carrier, even on one structure.", "These further numbers aren't settled. A state at a charge of 0 isn't counted, since a carrier is bound less than in r²SCAN with its self-interaction taken out. If it is counted, then by HSE06's own states, at +1, 0 and −1, (0/−1) lies 0.15 eV above the valence-band top.", "No starting structure put a second hole into the first one's distortion, so a state with two may lie lower than any here, which would deepen its level or add one.", "HSE06 often makes so wide a gap too narrow, by a few tenths of an eV or, in the widest, by over 2 eV, so levels may lie further from one edge or both than is given, and one just inside the true gap may be missed.", "The remaining notes are on the crystal's structure and ground state.", "The crystal lies 34 meV per atom above another structure of this formula, a measured one (COD 1537523) in space group Fddd."]}, "run_times": {"this_property": ["Our DFT code, r²SCAN single point, 2 runs (7 atoms): 6 s (45 k-points) and 11 s (6×6×6 k-mesh) on 4 vCPUs (AMD EPYC).", "Our DFT code, r²SCAN single point with band energies, 4 runs (7 atoms): from 4 s (5×5×5 k-mesh, bands at 4 k-points) to 14 s (45 k-points, bands at 61 k-points) on 4 vCPUs (AMD EPYC), summing to 35 s.", "Our DFT code, HSE06 single point with band energies (7 atoms, 45 k-points, bands at 6 k-points): 69 s on 16 vCPUs (Intel Xeon).", "Our DFT code, r²SCAN DFPT Γ-point phonons, permittivity and Born charges with their ground state (7 atoms, 5×5×5 k-mesh, further k-points of its own for the field's response): 53 s on 16 vCPUs (Intel Xeon).", "pydefect, finite-size charge corrections, 23 runs: 2 to 4 s each on 4 vCPUs, summing to 62 s.", "Its runs, timed or not, include those on the perfect crystal, and the semilocal search for the defect's structures."]}}